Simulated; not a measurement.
{"property": "how strain changes a point defect's energies", "host": "zinc-blende ZnSe", "formula": "ZnSe", "defect": "In on a site of Zn paired with N on a site of Se", "symbol": "In_Zn–N_Se", "method": "Plane-wave PAW DFT, in a supercell of 256 sites with one k-point away from Γ, Gaussian smearing of 0.01 eV and no symmetry, at 0 K and without vibrations, dispersion or spin–orbit coupling. Each charge starts from its own lowest site, structure and spin, which a search of many sites, rebonded shapes and random moves had found in r²SCAN and HSE06, without strain and with an older build. HSE06 relaxed the atoms to 0.005 eV/Å without strain, and to 0.01 at each strain of the series. DD-r²SCAN and r²SCAN each moved the atoms again, without strain. Each method has its own lattice and elastic constants, and its cutoff's middle is 510 eV in HSE06, 570 eV in DD-r²SCAN and 570 eV in r²SCAN. DD-r²SCAN is a dielectric-dependent global hybrid on r²SCAN, whose 15.6% of exact exchange is the inverse of r²SCAN's optical permittivity. G₀W₀ gives only the slope of the host's gap, on r²SCAN's orbitals and lattice and among 6×6×6 k-points. Each relaxed cell was searched for lower electronic states. A strained one starts from the unstrained structure and magnetic order, so another form may come lower under strain. Dipoles come from the stress less the perfect supercell's, averaged over the defect's own symmetry.", "known_error": "Against measurements, and as a share of their mean size, HSE06 missed the volumes of 12 dopants in Si, Ge, GaAs and diamond by 20% on average, the pressure shifts of 16 levels in Si, Ge, GaAs and InP by 19%, and the traceless dipoles of 6 defects in Si and diamond by 26%, with every clear sign right. Most of those levels' shifts are largely the band's own. No other host was checked, and so no oxide or nitride.", "definitions": "Strain and stress are positive in tension. The conventional cell's a lies along x and its b in the plane of x and y, and tensors are listed as xx, yy, zz, yz, xz and xy. The elastic dipole is minus the formation energy's slope in the strain, with the atoms' chemical potentials fixed. The relaxation volume is that energy's slope in the pressure, where 1 Å³ is 6.24 meV/GPa. It's the crystal's change of volume at a fixed number of sites. An atom's listed neighbours are only its nearest, and may leave out bonds that are over about a tenth longer. Under biaxial strain the crystal is a film on the named plane with a free face, and under uniaxial stress a bar along the named direction with free sides, both by linear elasticity. Slopes are for the printed orientation under each equivalent plane or direction. The series takes at each sign the one that lowers the energy most, as if the defect could turn.", "notes": [], "host_crystal": {"space_group": "F-43m", "a_b_c_Å": {"HSE06": [5.701, 5.701, 5.701], "DD-r²SCAN": [5.664, 5.664, 5.664], "r²SCAN": [5.667, 5.667, 5.667]}, "volume_per_atom_Å3": {"HSE06": 23.16, "DD-r²SCAN": 22.71, "r²SCAN": 22.74}, "bulk_modulus_GPa": {"HSE06": 62, "DD-r²SCAN": 67, "r²SCAN": 65}, "elastic_constants_in_HSE06_GPa": {"C11": 87, "C12": 50, "C44": 40}, "band_gap_eV": {"HSE06": 2.34, "DD-r²SCAN": 2.82, "r²SCAN": 1.88}, "gap_under_pressure_meV_per_GPa": {"HSE06": 72.2, "DD-r²SCAN": 69.9, "r²SCAN": 65.7, "G₀W₀": 77.5}}, "states": [{"charge": 0, "net_spin_μB": 0, "structure_in_HSE06": {"point_group_within_0.04_Å": "3m", "in_words": "One In has 1 N at 2.11 Å and 3 Se at 2.65 Å, and lies 0.41 Å from a site of Zn, which in the perfect crystal has 4 neighbours at a mean 2.47 Å. One N has 3 Zn at 2.00 Å and 1 In at 2.11 Å, and lies on a site of Se, which in the perfect crystal has 4 neighbours at a mean 2.47 Å. The host's other largest moves are Zn by 0.45 Å, Zn by 0.44 Å and Zn by 0.44 Å.", "nearest_atoms_Å": ["In 0.61 0.61 -0.61", "N -0.61 -0.61 0.61", "Zn 0.55 -1.76 1.76", "Zn -1.76 0.55 1.76", "Zn -1.76 -1.76 -0.55", "Se 2.27 2.27 0.62", "Se 2.27 -0.62 -2.27", "Se -0.62 2.27 -2.27"]}, "Bader_charges_and_volumes_in_HSE06": "In +1.30 e and 19.4 Å³; N -1.48 e and 16.5 Å³; the perfect host's Se -0.86 e and 31.6 Å³; the perfect host's Zn +0.86 e and 14.7 Å³", "elastic_dipole_eV": {"HSE06": [-7.4, -7.4, -7.4, -0.2, -0.2, 0.2], "DD-r²SCAN": [-7.5, -7.5, -7.5, -0.2, -0.2, 0.2], "r²SCAN": [-7.0, -7.0, -7.0, -0.2, -0.2, 0.2]}, "relaxation_volume_Å3": {"HSE06": -19.1, "DD-r²SCAN": -18.0, "r²SCAN": -17.2}, "slopes_of_the_formation_energy": {"meV_per_%_of_biaxial_strain": {"(0 0 1), (0 1 0), (1 0 0)": {"HSE06": 63, "DD-r²SCAN": 62, "r²SCAN": 58}}, "meV_per_%_of_strain_under_uniaxial_stress": {"[1 1 0], [1 0 -1], [0 1 -1]": {"HSE06": 30, "DD-r²SCAN": 29, "r²SCAN": 27}, "[1 -1 0], [0 1 1], [1 0 1]": {"HSE06": 33, "DD-r²SCAN": 33, "r²SCAN": 32}}}}], "agreement_of_the_methods": "Each of the defect's volumes and slopes has 3 methods. Of the 4 that aren't close to zero, they agree on every sign, and their range is a median 8% of the largest size.", "series_in_HSE06": {"hydrostatic_pressure": {"volume_change_%": [-1.5, 0.0, 1.5], "pressure_GPa": [0.97, 0.0, -0.9], "band_gap_eV": [2.406, 2.338, 2.271], "charge_0": {"change_in_formation_energy_meV": [-113, 0, 109], "mean_distance_from_In_to_its_1_nearest_N_Å": [2.107, 2.114, 2.121], "mean_distance_from_N_to_its_3_nearest_Zn_Å": [1.995, 2.003, 2.011]}}, "biaxial_strain_on_(0 0 1)_unless_another_is_named": {"strain_%": [-2.0, -1.0, 0.0, 1.0, 2.0], "stress_GPa": [-1.69, -0.82, 0.0, 0.77, 1.49], "volume_change_per_unit_strain": 0.85, "band_gap_eV": [2.35, 2.347, 2.338, 2.248, 2.16], "charge_0": {"change_in_formation_energy_meV": [-128, -64, 0, 62, 123], "mean_distance_from_In_to_its_1_nearest_N_Å": [2.106, 2.11, 2.114, 2.118, 2.123], "mean_distance_from_N_to_its_3_nearest_Zn_Å": [1.994, 1.999, 2.003, 2.008, 2.012]}}, "uniaxial_stress_along_[1 1 0]_unless_another_is_named": {"strain_%": [-1.0, 0.0, 1.0], "stress_GPa": [-0.81, 0.0, 0.78], "volume_change_per_unit_strain": 0.43, "band_gap_eV": [2.311, 2.338, 2.292], "charge_0": {"direction": ["[1 -1 0]", null, "[1 1 0]"], "change_in_formation_energy_meV": [-34, 0, 29], "mean_distance_from_In_to_its_1_nearest_N_Å": [2.113, 2.114, 2.117], "mean_distance_from_N_to_its_3_nearest_Zn_Å": [2.001, 2.003, 2.005]}}}, "run_times": ["HSE06 relaxation and search for lower states of the perfect supercell, in the DFT code (256 atoms): 128 s on one H200.", "HSE06 relaxation and search for lower states, in the DFT code (256 atoms): 150 s on one H100.", "HSE06 relaxations and searches for lower states under strain of the perfect supercell, in the DFT code, 4 runs (256 atoms): 233 to 450 s each on one H200.", "HSE06 relaxations and searches for lower states under strain, in the DFT code (256 atoms): 1,035 s on one H100.", "DD-r²SCAN relaxation and search for lower states of the perfect supercell, in the DFT code (256 atoms): 177 s on one H200.", "DD-r²SCAN relaxation and search for lower states, in the DFT code (256 atoms): 201 s on one H100.", "r²SCAN relaxation and search for lower states of the perfect supercell, in the DFT code (256 atoms): 510 s on 32 vCPUs (Intel Xeon).", "r²SCAN relaxation and search for lower states, in the DFT code (256 atoms): 772 s on 32 vCPUs (Intel Xeon 6975P-C)."]}